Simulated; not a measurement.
{"formula": "MnFe5(PO4)6", "space_group": "P1", "property": "refractive index and optical absorption", "method": {"name": "r²SCAN+U by independent particles, moved to HSE06's gap, without excitons, local fields, phonons or spin–orbit coupling", "program": "dft", "known_error": "We have no test on magnets, and in our tests on 54 other crystals with direct gaps over 1.2 eV, it missed the refractive index measured below the gap by 3% on average."}, "notes": ["In a magnet one shift for all transitions is crude, and those within an ion's own shell, which colour many such crystals, are missing.", "The onsets share the error of HSE06's gap. In our tests on 44 magnetic insulators of 3d metals, HSE06 missed the measured gap, mostly an edge of absorption, by 0.7 eV on average, and was usually too wide.", "Coordinates of k are in the reciprocal axes of the conventional cell.", "The remaining notes are on the crystal's structure and ground state.", "In our tests on oxides, the gap in r²SCAN with a U missed measured ones by 0.5 eV on average, and was about as often too wide as too narrow.", "r²SCAN+U can choose the wrong magnetic order, or give one to a crystal that really has none.", "With a U, an order of the d orbitals can distort a crystal far more than it really does."], "caution": "Some of these results are doubtful; see the notes after them.", "values": {"refractive_index_at_long_wavelengths": 1.87, "electronic_permittivity": 3.5, "refractive_index_at_589_nm": 1.97, "refractive_index_at_589_nm_by_polarisation": {"at 55° from b": 1.94, "at 53° from c": 1.95, "at 22° from a": 2.02}, "birefringence_at_long_wavelengths": 0.056, "birefringence_at_589_nm": 0.082, "abbe_number": null, "onset_of_direct_absorption_at_1_per_μm_eV": 2.38, "onset_above_band_gap_eV": 0.01, "onset_of_direct_absorption_at_10_per_μm_eV": 3.27, "direct_absorption_at_589_nm_per_μm": 0, "efficiency_of_an_ideal_solar_cell_0.5_μm_thick_by_direct_absorption_percent": 8.6}, "structure": {"cell": {"a": 8.272, "b": 8.349, "c": 8.423, "alpha": 61.23, "beta": 61.96, "gamma": 61.99}, "sites": [["Mn", "1a", 0, 0, 0], ["Fe", "1a", 0.2145, 0.2061, 0.2064], ["Fe", "1a", 0.3604, 0.3541, 0.3542], ["Fe", "1a", 0.5099, 0.4986, 0.4995], ["Fe", "1a", 0.7128, 0.7086, 0.7062], ["Fe", "1a", 0.8638, 0.8519, 0.8483], ["P", "1a", 0.1115, 0.3987, 0.8069], ["P", "1a", 0.3126, 0.8991, 0.5994], ["P", "1a", 0.4048, 0.808, 0.1016], ["P", "1a", 0.612, 0.3062, 0.904], ["P", "1a", 0.8089, 0.1044, 0.4035], ["P", "1a", 0.9114, 0.6057, 0.3059], ["O", "1a", 0.0393, 0.2401, 0.8516], ["O", "1a", 0.108, 0.9084, 0.7473], ["O", "1a", 0.1144, 0.4507, 0.2901], ["O", "1a", 0.1872, 0.3568, 0.9593], ["O", "1a", 0.2477, 0.8529, 0.0277], ["O", "1a", 0.2635, 0.4157, 0.6045], ["O", "1a", 0.3001, 0.104, 0.4466], ["O", "1a", 0.3624, 0.9614, 0.1751], ["O", "1a", 0.3646, 0.7462, 0.5208], ["O", "1a", 0.4183, 0.6039, 0.257], ["O", "1a", 0.457, 0.2894, 0.1044], ["O", "1a", 0.4633, 0.8549, 0.6807], ["O", "1a", 0.5422, 0.3493, 0.7465], ["O", "1a", 0.6051, 0.2612, 0.4212], ["O", "1a", 0.6085, 0.7942, 0.9484], ["O", "1a", 0.686, 0.4606, 0.863], ["O", "1a", 0.7565, 0.5345, 0.3401], ["O", "1a", 0.7701, 0.1032, 0.9169], ["O", "1a", 0.7965, 0.9487, 0.6075], ["O", "1a", 0.843, 0.0312, 0.2564], ["O", "1a", 0.8664, 0.6722, 0.4642], ["O", "1a", 0.9267, 0.7656, 0.1033], ["O", "1a", 0.9547, 0.6008, 0.7941], ["O", "1a", 0.9658, 0.1791, 0.3588]], "relaxed_in": "r²SCAN+U (U = 1.7 eV on Mn and 2.5 eV on Fe)", "starting_structure": "a calculated one from the Alexandria database"}, "ground_state": {"method": "r²SCAN+U", "program": "dft", "energy_above_hull_meV_per_atom": 49, "magnetic_order": "ferrimagnetic"}, "notes_on_the_results": {"notes": ["Every transition is moved up by 1.13 eV, which makes the least direct gap 2.37 eV, as in HSE06. That is also its band gap.", "The transition across r²SCAN+U's least direct gap, at the zone-boundary point k = (0, 0.5, 0), is weak: its Kane energy 2|p|²/m is 0.02 eV, as a mean over polarisations. No transition at that point up to 3.0 eV higher has a mean Kane energy of 1 eV.", "Some polarisation reaches 1 per μm at 2.37 eV, but from 2.74 to 3.02 eV none does, and only at 3.09 eV do they all. The first polarisation lies at 21° from c and the last at 15° from a, 55° apart. In between, the strongest absorption falls back to 0.00 per μm, at 2.90 eV.", "Up to 9 eV, the mean ε₂, smoothed by 0.1 eV, has peaks of 2.7 at 4.5 eV, 2.5 at 5.6 eV and 1.0 at 8.6 eV.", "The mean index rises by 0.0081 from 656 to 486 nm, for an Abbe number of 119.4, which doesn't count, since the crystal absorbs at or near those wavelengths.", "Sunlight (AM1.5G) offers 7.9 mA/cm² above the band gap of 2.37 eV, of which a film 500 nm thick on a mirror, with no reflection at its front, absorbs 4.6. With only the radiative loss of a perfect absorber with that gap, a film's efficiency would be 8.6%.", "A weaker band lies below the main absorption, and the onset at 1 per μm may be either's.", "The remaining notes are on the crystal's structure and ground state.", "The crystal's relaxation began in space group R3 with 36 atoms in the primitive cell, and didn't keep that symmetry."]}, "run_times": {"this_property": ["HSE06 single point with band energies (36 atoms, 3×3×3 k-mesh, bands at 9 k-points, spin-polarised): 1.8 min on 32 vCPUs (AMD EPYC).", "r²SCAN+U single point with independent-particle optics (36 atoms, 5×5×5 k-mesh, 262 bands, k·p interpolation between the k-points, spin-polarised): 8.6 min on 16 vCPUs (AMD EPYC).", "r²SCAN+U single point with independent-particle optics (36 atoms, 5×5×5 k-mesh, 1 k-point for the optics, 75 empty bands, spin-polarised): 4.9 min on 16 vCPUs (AMD EPYC).", "Together these used 4.5 vCPU-hours."]}}